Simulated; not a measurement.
{"formula": "MnTi2S6", "space_group": "P-3m1", "property": "effective masses", "method": {"name": "r²SCAN+rVV10 without spin–orbit coupling or phonons, as the bare bands' conductivity masses, averaged over each edge's carriers at 300 K", "program": "The DFT code and BoltzTraP2 26.3.1", "known_error": "We have no test on magnets, whose masses depend strongly on the functional."}, "notes": ["A carrier's mass is the harmonic mean over directions.", "The distance to the next band is the least at one k-point, among the states within 0.1 eV of the edge.", "A density-of-states mass is that of one band with both spins which would hold as many carriers.", "The moments are held in their order, which a real crystal may have lost at 300 K. Another order, even of nearly the same energy, can halve or double a heavy mass.", "The remaining notes are on the crystal's structure and ground state.", "r²SCAN+rVV10 can choose the wrong magnetic order, or give one to a crystal that really has none."], "caution": "Some of these results are doubtful; see the notes after them.", "values": {"electron_mass_mₑ": 0.76, "electron_masses_by_direction_mₑ": {"in the ab plane": 0.53, "along c": 5.5}, "electron_density_of_states_mass_mₑ": 2.4, "effective_density_of_conduction_states_at_300_K_per_cm3": 9.2e+19, "conduction_bottom_at": "L", "distance_to_the_next_conduction_band_of_its_spin_eV": 0.1, "distance_to_the_conduction_bottom_of_the_other_spin_eV": 0.0, "hole_mass_mₑ": 0.48, "hole_masses_by_direction_mₑ": {"in the ab plane": 0.49, "along c": 0.45}, "hole_density_of_states_mass_mₑ": 1.6, "effective_density_of_valence_states_at_300_K_per_cm3": 5e+19, "valence_top_at": "Γ", "distance_to_the_next_valence_band_of_its_spin_eV": 0.0, "distance_to_the_valence_top_of_the_other_spin_eV": 0.01}, "structure": {"cell": {"a": 3.395, "c": 17.052}, "sites": [["Mn", "1a", 0, 0, 0], ["Ti", "2c", 0, 0, 0.3312], ["S", "2d", "1/3", "2/3", 0.0756], ["S", "2d", "1/3", "2/3", 0.414], ["S", "2d", "1/3", "2/3", 0.7516]], "relaxed_in": "r²SCAN+rVV10", "starting_structure": "a calculated one, made by putting other elements into a structure from the Materials Project or the Crystallography Open Database and relaxing it with the learned potential PET-OMat"}, "ground_state": {"method": "r²SCAN+rVV10", "program": "dft", "energy_above_hull_meV_per_atom": 1, "magnetic_order": "ferromagnetic", "kind_of_order_is_decided_in_this_method": false}, "notes_on_the_results": {"notes": ["Two bands of one spin meet at the valence top.", "The gap of these bands, 0.16 eV, is well under HSE06's, 0.58, but HSE06 can overstate the gaps of such compounds, so either may be the nearer.", "The real crystal may be a metal, without these band edges.", "The remaining notes are on the crystal's structure and ground state.", "The magnetic order is undecided, since the lowest states are too close to rank with confidence.", "Calculated moments can open a gap as narrow as this crystal's in one that is really a metal, as r²SCAN's do in TaSe₂, though a real gap may also be wider."]}, "run_times": {"this_property": ["r²SCAN+rVV10 single point with band energies, 6 runs (9 atoms, 288 k-points, spin-polarised): from 9 s (bands at 38 k-points) to 20 s (bands at 320 k-points) on 16 vCPUs (AMD EPYC), summing to 85 s.", "BoltzTraP2, band interpolation and Boltzmann transport (9 atoms, 22 bands, 690 irreducible k-points): 38 s on 4 vCPUs (AMD EPYC).", "Together these used 25 vCPU-minutes."]}}